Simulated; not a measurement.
{"series": "On α-AlF₃(11-20), SiL₄ hands one L to one Al atom, and leaves with one of the surface's halogen atoms", "what_changes": "the ligand L", "about": "These values are gathered from the members' own records, and the series may have further members that aren't given here. A pair of members is compared in the methods that have both. The methods disagree on it if two put it in opposite orders, each by more than any stated margin, and it's otherwise too close to tell if one is within that margin. Signs are counted likewise. A percentage is null where the mean size is within the margin. Agreement between methods doesn't show that they're right.", "quantities": [{"quantity": "the barrier from the lowest earlier minimum on the surface to the saddle, in eV", "methods_and_checks": ["A model of a step in thermal atomic layer etching. Materials and reagents are varied systematically, so this pair needn't be a known or workable etch. A star marks what is bound to the surface. Each gas is the one written molecule, though some would condense or form dimers, as those of Al and Ga do strongly. Plane-wave PAW DFT on slabs in the DFT code, with no zero-point terms. A learned potential proposed the structures, r²SCAN+rVV10 converged them, and any other method is a single point on those. This sort missed our check against the temperatures at which chlorosilanes begin to exchange Cl for F on fluoride powders, which tests only an order. Over 14 cases, the path's highest point over the free reagent in r²SCAN+rVV10 put 16 of 22 like pairs (73%) in the measured order, where the mark was 75% and chance gives 50%. No other reagent or sort of surface was tested. Si(CH₃)₄, which doesn't react, lay above SiCl₄ on 5 of the 5 fluorides that have both values, where the mark was 5 of 6. No single step's measured barrier was found. RPBE has no dispersion term, so can put a state that dispersion binds, as it does a large adsorbed molecule, far too high. The methods' agreement is therefore also counted without it. A search with twice the effort and another seed led DFT to a highest saddle or a product over 0.1 eV lower in 8 of 28 repeated cases (by up to 1.19 eV), and to another sort of outcome in 3. On bare oxides alone, it found a lower one in 4 of 7. "], "members": [{"member": "CH₃", "note": "F* + Si(CH₃)₄ → CH₃* + SiF(CH₃)₃. Si goes to a terminal F of the same Al atom.", "r²SCAN+rVV10": 1.09, "HSE06-D3(BJ)": 1.17, "rev-vdW-DF2": 1.07, "RPBE": 1.47, "ωB97M-V": 1.07}, {"member": "Cl", "note": "F* + SiCl₄ → Cl* + SiFCl₃. Si goes to a terminal F of the same Al atom. In r²SCAN+rVV10 this path's own products lie 0.2 eV above the saddle.", "r²SCAN+rVV10": 0.31, "HSE06-D3(BJ)": 0.35, "rev-vdW-DF2": 0.39, "RPBE": 0.68, "ωB97M-V": 0.33}], "agreement": {"margin": 0.03, "all methods but RPBE": {"on_each_member's_sign": {"agree": 2, "disagree": 0}, "on_each_pair's_order": {"agree": 1, "disagree": 0}}, "all methods": {"on_each_member's_sign": {"agree": 2, "disagree": 0}, "on_each_pair's_order": {"agree": 1, "disagree": 0}}, "HSE06-D3(BJ) against r²SCAN+rVV10": {"on_each_member's_sign": {"agree": 2, "disagree": 0}, "on_each_pair's_order": {"agree": 1, "disagree": 0}, "mean_difference": 0.06, "mean_absolute_difference_as_percent_of_the_mean_size": 8.6, "mean_absolute_difference_in_changes_between_members_as_percent_of_their_mean_size": 5.1}, "rev-vdW-DF2 against r²SCAN+rVV10": {"on_each_member's_sign": {"agree": 2, "disagree": 0}, "on_each_pair's_order": {"agree": 1, "disagree": 0}, "mean_difference": 0.03, "mean_absolute_difference_as_percent_of_the_mean_size": 7.1, "mean_absolute_difference_in_changes_between_members_as_percent_of_their_mean_size": 12.8}, "ωB97M-V against r²SCAN+rVV10": {"on_each_member's_sign": {"agree": 2, "disagree": 0}, "on_each_pair's_order": {"agree": 1, "disagree": 0}, "mean_difference": 0.0, "mean_absolute_difference_as_percent_of_the_mean_size": 2.9, "mean_absolute_difference_in_changes_between_members_as_percent_of_their_mean_size": 5.1}, "RPBE against r²SCAN+rVV10": {"on_each_member's_sign": {"agree": 2, "disagree": 0}, "on_each_pair's_order": {"agree": 1, "disagree": 0}, "mean_difference": 0.375, "mean_absolute_difference_as_percent_of_the_mean_size": 53.6, "mean_absolute_difference_in_changes_between_members_as_percent_of_their_mean_size": 1.3}}}, {"quantity": "the largest rise on the whole way from the reactants to the products, any desorption included, in eV", "methods_and_checks": ["A model of a step in thermal atomic layer etching. Materials and reagents are varied systematically, so this pair needn't be a known or workable etch. A star marks what is bound to the surface. Each gas is the one written molecule, though some would condense or form dimers, as those of Al and Ga do strongly. Plane-wave PAW DFT on slabs in the DFT code, with no zero-point terms. A learned potential proposed the structures, r²SCAN+rVV10 converged them, and any other method is a single point on those. This sort missed our check against the temperatures at which chlorosilanes begin to exchange Cl for F on fluoride powders, which tests only an order. Over 14 cases, the path's highest point over the free reagent in r²SCAN+rVV10 put 16 of 22 like pairs (73%) in the measured order, where the mark was 75% and chance gives 50%. No other reagent or sort of surface was tested. Si(CH₃)₄, which doesn't react, lay above SiCl₄ on 5 of the 5 fluorides that have both values, where the mark was 5 of 6. No single step's measured barrier was found. RPBE has no dispersion term, so can put a state that dispersion binds, as it does a large adsorbed molecule, far too high. The methods' agreement is therefore also counted without it. A search with twice the effort and another seed led DFT to a highest saddle or a product over 0.1 eV lower in 8 of 28 repeated cases (by up to 1.19 eV), and to another sort of outcome in 3. On bare oxides alone, it found a lower one in 4 of 7. "], "members": [{"member": "CH₃", "note": "F* + Si(CH₃)₄ → CH₃* + SiF(CH₃)₃. Si goes to a terminal F of the same Al atom. In r²SCAN+rVV10 it is the leaving molecule's desorption (with any later settling of the surface), after the exchange, from the most strongly bound state that a separate search found, into which no path was calculated. Along the path alone it's 1.09 eV.", "r²SCAN+rVV10": 1.5, "HSE06-D3(BJ)": 1.43, "rev-vdW-DF2": 1.29, "RPBE": 1.64, "ωB97M-V": 1.48}, {"member": "Cl", "note": "F* + SiCl₄ → Cl* + SiFCl₃. Si goes to a terminal F of the same Al atom. In r²SCAN+rVV10 this path's own products lie 0.2 eV above the saddle. In r²SCAN+rVV10 it is the leaving molecule's desorption (with any later settling of the surface), after the exchange, from the most strongly bound state that a separate search found, into which no path was calculated. Along the path alone it's 0.60 eV.", "r²SCAN+rVV10": 0.97, "HSE06-D3(BJ)": 0.89, "rev-vdW-DF2": 0.75, "RPBE": 1.07, "ωB97M-V": 0.94}], "agreement": {"margin": 0.03, "all methods but RPBE": {"on_each_member's_sign": {"agree": 2, "disagree": 0}, "on_each_pair's_order": {"agree": 1, "disagree": 0}}, "all methods": {"on_each_member's_sign": {"agree": 2, "disagree": 0}, "on_each_pair's_order": {"agree": 1, "disagree": 0}}, "HSE06-D3(BJ) against r²SCAN+rVV10": {"on_each_member's_sign": {"agree": 2, "disagree": 0}, "on_each_pair's_order": {"agree": 1, "disagree": 0}, "mean_difference": -0.075, "mean_absolute_difference_as_percent_of_the_mean_size": 6.1, "mean_absolute_difference_in_changes_between_members_as_percent_of_their_mean_size": 1.9}, "rev-vdW-DF2 against r²SCAN+rVV10": {"on_each_member's_sign": {"agree": 2, "disagree": 0}, "on_each_pair's_order": {"agree": 1, "disagree": 0}, "mean_difference": -0.215, "mean_absolute_difference_as_percent_of_the_mean_size": 17.4, "mean_absolute_difference_in_changes_between_members_as_percent_of_their_mean_size": 1.9}, "ωB97M-V against r²SCAN+rVV10": {"on_each_member's_sign": {"agree": 2, "disagree": 0}, "on_each_pair's_order": {"agree": 1, "disagree": 0}, "mean_difference": -0.025, "mean_absolute_difference_as_percent_of_the_mean_size": 2.0, "mean_absolute_difference_in_changes_between_members_as_percent_of_their_mean_size": 1.9}, "RPBE against r²SCAN+rVV10": {"on_each_member's_sign": {"agree": 2, "disagree": 0}, "on_each_pair's_order": {"agree": 1, "disagree": 0}, "mean_difference": 0.12, "mean_absolute_difference_as_percent_of_the_mean_size": 9.7, "mean_absolute_difference_in_changes_between_members_as_percent_of_their_mean_size": 7.5}}}, {"quantity": "the saddle's energy from the gas, in eV", "methods_and_checks": ["A model of a step in thermal atomic layer etching. Materials and reagents are varied systematically, so this pair needn't be a known or workable etch. A star marks what is bound to the surface. Each gas is the one written molecule, though some would condense or form dimers, as those of Al and Ga do strongly. Plane-wave PAW DFT on slabs in the DFT code, with no zero-point terms. A learned potential proposed the structures, r²SCAN+rVV10 converged them, and any other method is a single point on those. This sort missed our check against the temperatures at which chlorosilanes begin to exchange Cl for F on fluoride powders, which tests only an order. Over 14 cases, the path's highest point over the free reagent in r²SCAN+rVV10 put 16 of 22 like pairs (73%) in the measured order, where the mark was 75% and chance gives 50%. No other reagent or sort of surface was tested. Si(CH₃)₄, which doesn't react, lay above SiCl₄ on 5 of the 5 fluorides that have both values, where the mark was 5 of 6. No single step's measured barrier was found. RPBE has no dispersion term, so can put a state that dispersion binds, as it does a large adsorbed molecule, far too high. The methods' agreement is therefore also counted without it. A search with twice the effort and another seed led DFT to a highest saddle or a product over 0.1 eV lower in 8 of 28 repeated cases (by up to 1.19 eV), and to another sort of outcome in 3. On bare oxides alone, it found a lower one in 4 of 7. "], "members": [{"member": "CH₃", "note": "F* + Si(CH₃)₄ → CH₃* + SiF(CH₃)₃. Si goes to a terminal F of the same Al atom.", "r²SCAN+rVV10": 0.4, "HSE06-D3(BJ)": 0.51, "rev-vdW-DF2": 0.56, "RPBE": 1.64, "ωB97M-V": 0.43}, {"member": "Cl", "note": "F* + SiCl₄ → Cl* + SiFCl₃. Si goes to a terminal F of the same Al atom. In r²SCAN+rVV10 this path's own products lie 0.2 eV above the saddle.", "r²SCAN+rVV10": -0.48, "HSE06-D3(BJ)": -0.34, "rev-vdW-DF2": -0.18, "RPBE": 1.07, "ωB97M-V": -0.43}], "agreement": {"margin": 0.03, "all methods but RPBE": {"on_each_member's_sign": {"agree": 2, "disagree": 0}, "on_each_pair's_order": {"agree": 1, "disagree": 0}}, "all methods": {"on_each_member's_sign": {"agree": 1, "disagree": 1}, "on_each_pair's_order": {"agree": 1, "disagree": 0}}, "HSE06-D3(BJ) against r²SCAN+rVV10": {"on_each_member's_sign": {"agree": 2, "disagree": 0}, "on_each_pair's_order": {"agree": 1, "disagree": 0}, "mean_difference": 0.125, "mean_absolute_difference_as_percent_of_the_mean_size": 28.4, "mean_absolute_difference_in_changes_between_members_as_percent_of_their_mean_size": 3.4}, "rev-vdW-DF2 against r²SCAN+rVV10": {"on_each_member's_sign": {"agree": 2, "disagree": 0}, "on_each_pair's_order": {"agree": 1, "disagree": 0}, "mean_difference": 0.23, "mean_absolute_difference_as_percent_of_the_mean_size": 52.3, "mean_absolute_difference_in_changes_between_members_as_percent_of_their_mean_size": 15.9}, "ωB97M-V against r²SCAN+rVV10": {"on_each_member's_sign": {"agree": 2, "disagree": 0}, "on_each_pair's_order": {"agree": 1, "disagree": 0}, "mean_difference": 0.04, "mean_absolute_difference_as_percent_of_the_mean_size": 9.1, "mean_absolute_difference_in_changes_between_members_as_percent_of_their_mean_size": 2.3}, "RPBE against r²SCAN+rVV10": {"on_each_member's_sign": {"agree": 1, "disagree": 1}, "on_each_pair's_order": {"agree": 1, "disagree": 0}, "mean_difference": 1.4, "mean_absolute_difference_as_percent_of_the_mean_size": 317.0, "mean_absolute_difference_in_changes_between_members_as_percent_of_their_mean_size": 35.2}}}, {"quantity": "the adsorption energy, in eV", "methods_and_checks": ["A model of a step in thermal atomic layer etching. Materials and reagents are varied systematically, so this pair needn't be a known or workable etch. A star marks what is bound to the surface. Each gas is the one written molecule, though some would condense or form dimers, as those of Al and Ga do strongly. Plane-wave PAW DFT on slabs in the DFT code, with no zero-point terms. A learned potential proposed the structures, r²SCAN+rVV10 converged them, and any other method is a single point on those. This sort missed our check against the temperatures at which chlorosilanes begin to exchange Cl for F on fluoride powders, which tests only an order. Over 14 cases, the path's highest point over the free reagent in r²SCAN+rVV10 put 16 of 22 like pairs (73%) in the measured order, where the mark was 75% and chance gives 50%. No other reagent or sort of surface was tested. Si(CH₃)₄, which doesn't react, lay above SiCl₄ on 5 of the 5 fluorides that have both values, where the mark was 5 of 6. No single step's measured barrier was found. RPBE has no dispersion term, so can put a state that dispersion binds, as it does a large adsorbed molecule, far too high. The methods' agreement is therefore also counted without it. A search with twice the effort and another seed led DFT to a highest saddle or a product over 0.1 eV lower in 8 of 28 repeated cases (by up to 1.19 eV), and to another sort of outcome in 3. On bare oxides alone, it found a lower one in 4 of 7. "], "members": [{"member": "CH₃", "note": "F* + Si(CH₃)₄ → CH₃* + SiF(CH₃)₃.", "r²SCAN+rVV10": -0.68, "HSE06-D3(BJ)": -0.66, "rev-vdW-DF2": -0.51, "RPBE": 0.17, "ωB97M-V": -0.65}, {"member": "Cl", "note": "F* + SiCl₄ → Cl* + SiFCl₃.", "r²SCAN+rVV10": -0.78, "HSE06-D3(BJ)": -0.69, "rev-vdW-DF2": -0.56, "RPBE": 0.39, "ωB97M-V": -0.76}], "agreement": {"margin": 0.03, "all methods but RPBE": {"on_each_member's_sign": {"agree": 2, "disagree": 0}, "on_each_pair's_order": {"agree": 0, "disagree": 0, "too_close_to_tell": 1}}, "all methods": {"on_each_member's_sign": {"agree": 0, "disagree": 2}, "on_each_pair's_order": {"agree": 0, "disagree": 1}}, "HSE06-D3(BJ) against r²SCAN+rVV10": {"on_each_member's_sign": {"agree": 2, "disagree": 0}, "on_each_pair's_order": {"agree": 0, "disagree": 0, "too_close_to_tell": 1}, "mean_difference": 0.055, "mean_absolute_difference_as_percent_of_the_mean_size": 7.5, "mean_absolute_difference_in_changes_between_members_as_percent_of_their_mean_size": 70.0}, "rev-vdW-DF2 against r²SCAN+rVV10": {"on_each_member's_sign": {"agree": 2, "disagree": 0}, "on_each_pair's_order": {"agree": 1, "disagree": 0}, "mean_difference": 0.195, "mean_absolute_difference_as_percent_of_the_mean_size": 26.7, "mean_absolute_difference_in_changes_between_members_as_percent_of_their_mean_size": 50.0}, "ωB97M-V against r²SCAN+rVV10": {"on_each_member's_sign": {"agree": 2, "disagree": 0}, "on_each_pair's_order": {"agree": 1, "disagree": 0}, "mean_difference": 0.025, "mean_absolute_difference_as_percent_of_the_mean_size": 3.4, "mean_absolute_difference_in_changes_between_members_as_percent_of_their_mean_size": 10.0}, "RPBE against r²SCAN+rVV10": {"on_each_member's_sign": {"agree": 0, "disagree": 2}, "on_each_pair's_order": {"agree": 0, "disagree": 1}, "mean_difference": 1.01, "mean_absolute_difference_as_percent_of_the_mean_size": 138.4, "mean_absolute_difference_in_changes_between_members_as_percent_of_their_mean_size": 320.0}}}, {"quantity": "the reaction energy, in eV", "methods_and_checks": ["A model of a step in thermal atomic layer etching. Materials and reagents are varied systematically, so this pair needn't be a known or workable etch. A star marks what is bound to the surface. Each gas is the one written molecule, though some would condense or form dimers, as those of Al and Ga do strongly. Plane-wave PAW DFT on slabs in the DFT code, with no zero-point terms. A learned potential proposed the structures, r²SCAN+rVV10 converged them, and any other method is a single point on those. This sort missed our check against the temperatures at which chlorosilanes begin to exchange Cl for F on fluoride powders, which tests only an order. Over 14 cases, the path's highest point over the free reagent in r²SCAN+rVV10 put 16 of 22 like pairs (73%) in the measured order, where the mark was 75% and chance gives 50%. No other reagent or sort of surface was tested. Si(CH₃)₄, which doesn't react, lay above SiCl₄ on 5 of the 5 fluorides that have both values, where the mark was 5 of 6. No single step's measured barrier was found. RPBE has no dispersion term, so can put a state that dispersion binds, as it does a large adsorbed molecule, far too high. The methods' agreement is therefore also counted without it. A search with twice the effort and another seed led DFT to a highest saddle or a product over 0.1 eV lower in 8 of 28 repeated cases (by up to 1.19 eV), and to another sort of outcome in 3. On bare oxides alone, it found a lower one in 4 of 7. "], "members": [{"member": "CH₃", "note": "F* + Si(CH₃)₄ → CH₃* + SiF(CH₃)₃.", "r²SCAN+rVV10": 0.18, "HSE06-D3(BJ)": 0.16, "rev-vdW-DF2": 0.16, "RPBE": 0.26, "ωB97M-V": 0.14}, {"member": "Cl", "note": "F* + SiCl₄ → Cl* + SiFCl₃.", "r²SCAN+rVV10": -0.27, "HSE06-D3(BJ)": -0.25, "rev-vdW-DF2": -0.2, "RPBE": -0.09, "ωB97M-V": -0.28}], "agreement": {"margin": 0.03, "all methods but RPBE": {"on_each_member's_sign": {"agree": 2, "disagree": 0}, "on_each_pair's_order": {"agree": 1, "disagree": 0}}, "all methods": {"on_each_member's_sign": {"agree": 2, "disagree": 0}, "on_each_pair's_order": {"agree": 1, "disagree": 0}}, "HSE06-D3(BJ) against r²SCAN+rVV10": {"on_each_member's_sign": {"agree": 2, "disagree": 0}, "on_each_pair's_order": {"agree": 1, "disagree": 0}, "mean_difference": 0.0, "mean_absolute_difference_as_percent_of_the_mean_size": 8.9, "mean_absolute_difference_in_changes_between_members_as_percent_of_their_mean_size": 8.9}, "rev-vdW-DF2 against r²SCAN+rVV10": {"on_each_member's_sign": {"agree": 2, "disagree": 0}, "on_each_pair's_order": {"agree": 1, "disagree": 0}, "mean_difference": 0.025, "mean_absolute_difference_as_percent_of_the_mean_size": 20.0, "mean_absolute_difference_in_changes_between_members_as_percent_of_their_mean_size": 20.0}, "ωB97M-V against r²SCAN+rVV10": {"on_each_member's_sign": {"agree": 2, "disagree": 0}, "on_each_pair's_order": {"agree": 1, "disagree": 0}, "mean_difference": -0.025, "mean_absolute_difference_as_percent_of_the_mean_size": 11.1, "mean_absolute_difference_in_changes_between_members_as_percent_of_their_mean_size": 6.7}, "RPBE against r²SCAN+rVV10": {"on_each_member's_sign": {"agree": 2, "disagree": 0}, "on_each_pair's_order": {"agree": 1, "disagree": 0}, "mean_difference": 0.13, "mean_absolute_difference_as_percent_of_the_mean_size": 57.8, "mean_absolute_difference_in_changes_between_members_as_percent_of_their_mean_size": 22.2}}}]}